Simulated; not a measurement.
{"step": "Al(N(CH3)2)2(hfac)* → Al(N(CH3)2)(hfac)* + N(CH3)2*", "abbreviations": {"hfac": "hexafluoroacetylacetonate, C5HO2F6"}, "face": "η₂-CuAl(001)", "about": "Part of a network of reactions for the thermal atomic layer deposition of CuAl on itself. The slab was cut from the crystal at rev-vdW-DF2's lattice (a = 12.064, b = 4.085, c = 6.914 Å), and is 11.3 Å thick, with its lowest 70% of atoms held and Al and Cu outermost. That cell is monoclinic, with β = 124.9°. In rev-vdW-DF2 it had the lowest surface energy of 43 endings of 6 low-index faces that aren't polar, each in its smallest cell, at chemical potentials midway between those of the film's equilibria with its two neighbouring solids. In rev-vdW-DF2's tests of this slab with Cl, CO and an adatom, a finer k-mesh than the energies' moved an energy of adsorption by up to 0.02 eV (1.6%), a wider cell (where the site was the same) by 0.01 eV (1.1%), and more held layers by 0.05 eV (3.6%), where the percentages are of those energies' mean size. The film is taken to be this form of the crystal, though it may grow in another, or be amorphous.", "method": "Plane-wave PAW DFT in our DFT code. rev-vdW-DF2 made the structures and vibrations, from starts that learned potentials proposed, and r²SCAN+rVV10, optB88-vdW and RPBE are single points on those structures. optB88-vdW is close kin to rev-vdW-DF2, so their agreement shows little, and RPBE has no dispersion, so it binds large fragments too weakly. A star marks what is adsorbed. Each fragment is alone in its cell on a clean face, where a film that grows is crowded and rough. Energies are electronic, with no zero-point energy unless they say so. The slab is Al72Cu66, with its lowest 96 atoms held, in a cell of 1.48 nm² by 30 Å, with a dipole correction. Its k-mesh is 2×2 shifted for structures and 3×3 shifted for energies, which are extrapolated from a Gaussian smearing of 0.2 eV. Each energy had a search for lower electronic states. rev-vdW-DF2's also tested for a magnet, and the other methods have spin only where it found one. Wavenumbers are with the slab held still, so by the reduced mass the stretch of a bond to one of its atoms is too low, by up to about half where that atom is much the lighter. Reactants and products are each at their lowest found, and apart, from runs that aren't among those timed here. Free molecules and solids were relaxed in rev-vdW-DF2 too, in cells and meshes of their own, and each method has one cutoff for them and the slab. Atoms count as bonded within 1.22 times the sum of their covalent radii plus 0.1 Å, and hollows of different stacking aren't told apart.", "search": "The learned potential PET-MAD began 18 scans and 40 guesses with the bonds half made, and refined the lowest, which it also tried at 24 other places. Another learned potential climbed from 32 copies of the lowest tops. DFT tried 3 of the lowest paths, and a lower one may exist. Moves between sites and conformers are taken to be faster than the step. One calculator jumped between all these structures, which is the likely cause of any warning on its trajectory's energy.", "known_errors": ["Against 15 barriers of small molecules on Ru, Rh, Ir and NiAl, derived from measurements (three are those of functionals that match molecular beams, one of them RPBE), the mean absolute error was 0.41 eV (46% of the mean size) in rev-vdW-DF2, 0.50 (55%) in r²SCAN+rVV10, 0.35 (39%) in optB88-vdW and 0.16 (18%) in RPBE. On average rev-vdW-DF2 put the 7 from the gas 0.56 eV (77%) too low, the 5 splittings on the surface 0.29 eV (31%) too low and the 3 recombinations 0.28 eV (22%) too high. In rev-vdW-DF2, 29 differences between them of over 0.2 eV (0.87 on average) were 58% off, and 86% had the right sign. So rev-vdW-DF2 missed our pass mark (0.2 eV and 25%, with differences under 50% off and 85% right in sign). RPBE met it. Trends between faces are barely tested. No measured case had a halogen, a precursor or a large ligand, or was on Mo or a silicide.", "In all 26 whole reactions that were checked against tabulated enthalpies (of metal halides, carbonyls and RuO₄), all four methods put the way from the gaseous precursor to the film too far uphill, by a mean 1.6 to 1.9 eV a molecule (47% to 57% of the mean size). Their spread doesn't show this error, and how it's shared among the steps is unknown.", "A random 162 steps were searched again on PET-MAD alone, about three times as hard and from another seed. In rev-vdW-DF2 its top was over 0.1 eV lower (about 14% of a typical barrier) in 24, and that much higher in 11. Only 10 of the lower ones were converged saddles that lead to the products, and those were at most 0.5 eV lower.", "As a test of the program alone, VASP made r²SCAN+rVV10 single points on the same structures for 1099 steps of smaller fragments without spin. Its barriers differed from our DFT code's by a mean 0.004 eV (0.6% of their mean size), and by at most 0.03."], "outcome": "The top is a saddle that was converged on DFT's forces, with a negative curvature along its mode. DFT relaxations from its two sides gave the structures before and after it. Those could stop at 0.05 eV/Å, so either may be a shelf and no true minimum.", "top_above_the_reactants_eV": {"rev-vdW-DF2": 0.6, "r²SCAN+rVV10": 0.74, "optB88-vdW": 0.6, "RPBE": 0.51, "range": "0.23 eV, 38% of their mean size (0.14 eV without RPBE)"}, "top_above_the_free_molecule_eV": {"rev-vdW-DF2": -3.18, "r²SCAN+rVV10": -3.4, "optB88-vdW": -3.51, "RPBE": -0.64, "range": "2.87 eV, 107% of their mean size (0.33 eV without RPBE)", "signs": "agree"}, "reaction_energy_eV": {"rev-vdW-DF2": -0.2, "r²SCAN+rVV10": -0.16, "optB88-vdW": -0.12, "RPBE": -0.24, "range": "0.12 eV, 67% of their mean size (0.08 eV without RPBE)", "signs": "agree"}, "rates": {"about": "By transition-state theory, at kT/h over the highest in free energy of the top and the two sides, with no tunnelling, diffusion or count of equivalent paths. Where two fragments meet, a constant is per site, and is to be multiplied by both coverages. The adsorbate's atoms vibrate harmonically on a rigid slab, with imaginary modes and those under 50 cm⁻¹ raised to that, which understates the entropy of what is loosely bound.", "°C": [200, 300, 400], "forward": {"rev-vdW-DF2_zero_point_change_to_the_top_eV": -0.01, "rev-vdW-DF2_prefactor_over_the_top_at_300_°C_per_s": "2.8e+12", "log10_rate_constant_per_s": {"rev-vdW-DF2": [6.2, 7.3, 8.1], "r²SCAN+rVV10": [4.7, 6.1, 7.1], "optB88-vdW": [6.2, 7.3, 8.1], "RPBE": [7.1, 8.0, 8.7], "range": [2.4, 1.9, 1.6], "range_without_RPBE": [1.5, 1.2, 1.0]}}, "backward": {"rev-vdW-DF2_zero_point_change_to_the_top_eV": 0.0, "rev-vdW-DF2_prefactor_over_the_top_at_300_°C_per_s": "4.5e+12", "log10_rate_constant_per_s": {"rev-vdW-DF2": [4.1, 5.6, 6.7], "r²SCAN+rVV10": [3.2, 4.8, 6.0], "optB88-vdW": [5.0, 6.4, 7.3], "RPBE": [4.6, 6.0, 7.0], "range": [1.8, 1.6, 1.3], "range_without_RPBE": [1.8, 1.6, 1.3]}}, "from_the_gas": {"about": "Of an ideal gas that is trapped at every collision, and then either leaves or takes this step, on 15 sites a nm².", "collisions_per_site_and_s_at_10_Pa": [4500.0, 4100.0, 3800.0], "log10_chance_per_collision": {"rev-vdW-DF2": [0.0, 0.0, 0.0], "r²SCAN+rVV10": [0.0, 0.0, 0.0], "optB88-vdW": [0.0, 0.0, 0.0], "RPBE": [-2.6, -3.7, -4.4], "range": [2.6, 3.7, 4.4], "range_without_RPBE": [0.0, 0.0, 0.0]}}}, "in_rev-vdW-DF2": {"apart": {"Al(N(CH3)2)2(hfac)*": "Al to 2 Al and 1 Cu; N to 1 Al; O to 1 Al (×2); C to 1 Al", "Al(N(CH3)2)(hfac)*": "Al to 3 Al and 2 Cu; N to 1 Al; O to 1 Al (×2); C to 1 Al", "N(CH3)2*": "N to 2 Al"}, "along_the_path": {"before": {"eV_against_the_top_on_the_structures_mesh": -0.44, "parting_Al1–N15_Å": 1.98, "bonded": "Al to 2 Al and 1 Cu; N to 1 Al (×2); O to 1 Al; C to 1 Al"}, "top": {"eV_against_the_top_on_the_structures_mesh": 0.0, "parting_Al1–N15_Å": 2.62, "bonded": "Al to 2 Al and 1 Cu; N to 1 Al (×2); O to 1 Al; C to 1 Al"}, "after": {"eV_against_the_top_on_the_structures_mesh": -0.12, "parting_Al1–N15_Å": 3.62, "bonded": "Al to 2 Al and 1 Cu; N to 1 Al (×2); O to 1 Al; C to 1 Al"}}, "at_the_top": {"bonds_to_the_slab_Å": {"Al1–Cu(s)": [2.38], "Al1–Al(s)": [2.92, 3.05], "N6–Al(s)": [2.06], "N15–Al(s)": [1.91], "O20–Al(s)": [1.86], "C21–Al(s)": [2.19]}, "own_bonds_Å": {"Al1–N6": 1.99, "C2–N6": 1.48, "N6–C7": 1.49, "C11–N15": 1.47, "N15–C16": 1.47, "Al1–O20": 2.05, "O20–C21": 1.46, "C21–C22": 1.49, "C22–C24": 1.35, "Al1–O25": 1.77, "C24–O25": 1.34, "C24–C26": 1.52, "C26–F27": 1.35, "C26–F28": 1.37, "C26–F29": 1.35, "C21–C30": 1.53, "C30–F31": 1.36, "C30–F32": 1.38, "C30–F33": 1.36}, "bader_charge_e": -1.91, "bader_charges_e": {"Al1": 2.27, "C2": 0.3, "N6": -1.48, "C7": 0.28, "C11": 0.32, "N15": -1.37, "C16": 0.31, "O20": -1.37, "C21": -0.03, "C22": -0.05, "C24": 0.61, "O25": -1.33, "C26": 1.71, "F27": -0.62, "F28": -0.63, "F29": -0.63, "C30": 1.68, "F31": -0.65, "F32": -0.67, "F33": -0.62}, "work_function_eV": {"clean": 4.1, "with_it": 4.48}, "d_band_centre_of_the_bonded_atoms_when_clean_eV": -3.42, "largest_move_of_a_slab_atom_Å": 0.65, "wavenumbers_cm-1": "92i 24 39 41 61 66 74 86 102 107 127 136 144 153 162 182 195 203 220 227 231 237 247 260 267 282 309 326 331 340 361 366 380 415 427 446 467 495 502 510 510 539 574 615 650 669 706 740 786 795 856 879 900 922 1007 1010 1020 1026 1058 1069 1074 1078 1086 1093 1114 1118 1139 1140 1149 1195 1199 1241 1350 1379 1388 1400 1408 1414 1422 1428 1429 1437 1442 1444 1455 1620 2832 2858 2910 2913 2920 2955 2962 2969 2975 3005 3026 3063 3092", "structure_Å": "Al1 0.00 0.00 2.08; C2 2.82 -0.42 2.96; H3 3.16 0.45 2.38; H4 3.67 -1.13 3.01; H5 2.58 -0.09 3.99; N6 1.66 -1.06 2.30; C7 1.41 -2.33 3.03; H8 1.17 -2.12 4.09; H9 0.56 -2.88 2.60; H10 2.30 -2.98 2.99; C11 2.28 2.80 2.71; H12 2.44 3.90 2.66; H13 3.12 2.35 2.17; H14 2.34 2.50 3.78; N15 0.99 2.42 2.13; C16 -0.03 3.21 2.85; H17 -1.04 3.00 2.46; H18 -0.03 2.96 3.92; H19 0.16 4.30 2.74; O20 -1.32 -1.53 1.77; C21 -2.74 -1.47 2.10; C22 -3.07 -0.32 2.99; H23 -4.13 -0.19 3.21; C24 -2.20 0.49 3.63; O25 -0.87 0.51 3.53; C26 -2.75 1.56 4.56; F27 -1.93 1.77 5.61; F28 -2.91 2.77 3.93; F29 -3.97 1.24 5.06; C30 -3.02 -2.74 2.90; F31 -4.34 -2.91 3.14; F32 -2.57 -3.88 2.26; F33 -2.39 -2.76 4.10; Al(s) 1.91 -1.28 0.27; Cu(s) -0.03 0.22 -0.29; Al(s) -0.81 -2.17 0.09; Al(s) 0.79 2.51 0.23; Al(s) -4.01 -1.33 0.32"}}, "notes": ["Whatever has over nine atoms other than H is in a wider cell than the rest. Each energy is taken against its own cell's clean slab.", "No barrier was sought between the gas and its adsorbed state."], "run_times": ["a search for a fragment's poses with the learned potential PET-MAD (171 atoms): 1,943 s on 16 vCPUs (Intel Xeon).", "a search for a step's saddles with the learned potential PET-MAD (171 atoms): 2,785 s on 16 vCPUs (Intel Xeon).", "rev-vdW-DF2 search for a saddle and its ends in our DFT code, with the learned potential PET-MAD choosing the steps (171 atoms): 2,819 s on 16 vCPUs (Intel Xeon).", "rev-vdW-DF2 relaxation of a slab in our DFT code (138 atoms): 83 s on 16 vCPUs (AMD EPYC).", "rev-vdW-DF2 single point on a slab in our DFT code, with a search for lower electronic states, 2 runs (138 atoms): 58 to 892 s each on 16 vCPUs (AMD EPYC, Intel Xeon).", "r²SCAN+rVV10 single point on a slab in our DFT code, with a search for lower electronic states, 2 runs (138 to 171 atoms): 311 to 391 s each on 16 vCPUs (AMD EPYC).", "optB88-vdW single point on a slab in our DFT code, with a search for lower electronic states, 2 runs (138 to 171 atoms): 128 to 238 s each on 16 vCPUs (AMD EPYC, Intel Xeon).", "RPBE single point on a slab in our DFT code, with a search for lower electronic states, 2 runs (138 to 171 atoms): 166 to 184 s each on 16 vCPUs (Intel Xeon).", "searches for saddles and their ends with a learned potential, and not DFT (171 atoms): 39 s on one shared H100.", "a run of our DFT code that needed more memory (171 atoms): 1,424 s on 16 vCPUs (AMD EPYC).", "rev-vdW-DF2 single point on a slab in our DFT code, with a search for lower electronic states (171 atoms): 554 s on 32 vCPUs (Intel Xeon).", "rev-vdW-DF2 force constants of an adsorbate by finite differences in our DFT code, 6 runs (171 atoms): 1,224 to 3,283 s each on 16 vCPUs (AMD EPYC, Intel Xeon)."]}